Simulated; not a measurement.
{"formula": "V2Te2O9", "space_group": "P2_1/c", "property": "electric field gradients and quadrupole couplings", "method": {"name": "r²SCAN", "program": "dft", "known_error": "In our tests on 74 crystals, 83 quadrupole couplings of various elements lay typically 10% from the measured ones, and within 25% four times in five, though small ones can be far off."}, "notes": ["The gradients are for atoms at rest. Vzz is the tensor's principal value of largest size. A coupling is the size of eQVzz/h, for the isotope's tabulated quadrupole moment Q (Stone, IAEA, INDC(NDS)-0833, 2021). A site's number counts its element's sites in the structure's order.", "Spin–orbit coupling is left out, which can move the gradients at and beside Te. In our tests it moved some heavy elements' by next to nothing, and Bi's in Bi₂Se₃ by over half.", "The remaining notes are on the crystal's structure and ground state.", "In our tests on thirteen oxides of pentavalent V, the gap in r²SCAN was from 13% narrower than the measured one to 30% wider, and more often wider."], "caution": "Some of these results are doubtful; see the notes after them.", "values": {"sites": {"V1": {"Vzz_1e21_V_per_m2": 5.29, "asymmetry": 0.51, "Vzz_axis": "at 89° to its shortest bond (to O)", "isotope": "51V", "quadrupole_coupling_size_MHz": 6.65, "highest_NQR_line_MHz": 1.39}, "V2": {"Vzz_1e21_V_per_m2": -4.75, "asymmetry": 0.23, "Vzz_axis": "at 78° to its shortest bond (to O)", "isotope": "51V", "quadrupole_coupling_size_MHz": 5.98, "highest_NQR_line_MHz": 1.27}, "Te1": {"Vzz_1e21_V_per_m2": -47.0, "asymmetry": 0.28}, "Te2": {"Vzz_1e21_V_per_m2": -48.8, "asymmetry": 0.23}, "O1": {"Vzz_1e21_V_per_m2": 2.11, "asymmetry": 0.84, "isotope": "17O", "quadrupole_coupling_size_MHz": 1.31, "highest_NQR_line_MHz": 0.355}, "O2": {"Vzz_1e21_V_per_m2": -8.06, "asymmetry": 0.42, "isotope": "17O", "quadrupole_coupling_size_MHz": 4.99, "highest_NQR_line_MHz": 1.45}, "O3": {"Vzz_1e21_V_per_m2": 8.31, "asymmetry": 0.69, "isotope": "17O", "quadrupole_coupling_size_MHz": 5.15, "highest_NQR_line_MHz": 1.43}, "O4": {"Vzz_1e21_V_per_m2": 11.2, "asymmetry": 0.77, "isotope": "17O", "quadrupole_coupling_size_MHz": 6.93, "highest_NQR_line_MHz": 1.9}, "O5": {"Vzz_1e21_V_per_m2": -2.89, "asymmetry": 0.36, "isotope": "17O", "quadrupole_coupling_size_MHz": 1.79, "highest_NQR_line_MHz": 0.525}, "O6": {"Vzz_1e21_V_per_m2": 10.7, "asymmetry": 0.61, "isotope": "17O", "quadrupole_coupling_size_MHz": 6.64, "highest_NQR_line_MHz": 1.87}, "O7": {"Vzz_1e21_V_per_m2": 1.03, "asymmetry": 0.03, "isotope": "17O", "quadrupole_coupling_size_MHz": 0.639, "highest_NQR_line_MHz": 0.192}, "O8": {"Vzz_1e21_V_per_m2": 8.29, "asymmetry": 0.46, "isotope": "17O", "quadrupole_coupling_size_MHz": 5.13, "highest_NQR_line_MHz": 1.48}, "O9": {"Vzz_1e21_V_per_m2": 10.9, "asymmetry": 0.48, "isotope": "17O", "quadrupole_coupling_size_MHz": 6.73, "highest_NQR_line_MHz": 1.94}}}, "structure": {"cell": {"a": 7.23, "b": 9.583, "c": 10.112, "beta": 93.96}, "sites": [["V", "4e", -0.0012, 0.249, 0.0397], ["V", "4e", 0.2915, 0.537, 0.2645], ["Te", "4e", 0.1377, 0.0205, 0.2881], ["Te", "4e", 0.4565, 0.2207, 0.5623], ["O", "4e", 0.0727, 0.6378, 0.57], ["O", "4e", 0.0611, 0.6394, 0.3058], ["O", "4e", 0.0951, 0.0601, 0.6739], ["O", "4e", 0.1695, 0.1512, 0.4292], ["O", "4e", 0.1906, 0.6417, 0.9498], ["O", "4e", 0.2435, 0.1963, 0.125], ["O", "4e", 0.3472, 0.0422, 0.8983], ["O", "4e", 0.4081, 0.7024, 0.2802], ["O", "4e", 0.4452, 0.0418, 0.6433]], "relaxed_in": "r²SCAN", "starting_structure": "a measured one from the Crystallography Open Database"}, "ground_state": {"method": "r²SCAN", "program": "dft", "energy_above_hull_meV_per_atom": 0, "magnetic_order": "none"}, "notes_on_the_results": {"notes": ["By Löwdin's projections, V1's d orbitals hold 3.21 electrons, and dxy + dx²−y² − (dxz + dyz)/2 − dz² is +0.19, with z along the axis of Vzz; V2's d orbitals hold 3.21 electrons, and dxy + dx²−y² − (dxz + dyz)/2 − dz² is +0.09, with z along the axis of Vzz. These counts move charge from anions to cations, so they compare only between sites with like neighbours, and to about 0.03 electron. A positive imbalance makes Vzz more positive, but uneven p orbitals, which aren't counted, often outweigh it.", "Where the asymmetry is near 1, Vzz's sign and axis say little."]}, "run_times": {"this_property": ["r²SCAN single point with electric field gradients (52 atoms, 54 k-points): 36 s on 16 vCPUs (AMD EPYC).", "r²SCAN single point (52 atoms, 54 k-points): 41 s on 16 vCPUs (AMD EPYC).", "Together these used 21 vCPU-minutes."]}}